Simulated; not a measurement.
{"formula": "MnIrSe4", "space_group": "P2/m", "property": "orbital make-up of the electronic states", "method": {"name": "r²SCAN+rVV10, with Löwdin's projections of the states", "program": "our DFT code", "known_error": "In our tests on 61 crystals, our DFT code and VASP agreed within 0.05 eV on a centre and 1 point on a share nine times in ten, but another choice of orbitals often changes a share by 10 to 60% of itself, and typically moves a centre by 0.1 eV, or by 0.3 for an early metal's d and 0.7 for a metal's p."}, "notes": ["Our DFT code projects the states on free atoms' orbitals, made orthogonal by Löwdin's method, and our own script averages over energy, so counts and shares are approximate.", "A shell's centre is the mean energy of the middle 80% of its filled states, over all its element's atoms, and its marks are the means around their 10% and 90% points. Its count includes its share of the bonds, so a formally empty shell has one too.", "Energies are from the Fermi level, and states are counted down to −12 eV, or −17 for Se 4p. A shell may have gaps between its marks, so its centre is a mean and needn't be a level. Weight in a distant band can pull a mark far out, and the centre too.", "Densities of states are of both spins, and are converged to about 5%, except beside narrow peaks and in dips. Those at the Fermi level are averaged over about 0.1 eV, so beside a steep edge they take in its tail.", "The rest of the states lies in shells that aren't named, such as most elements' outer s, or in no orbital, as between the atoms. Most metals' empty p shells aren't projected on, so their neighbours' counts and shares take in part of that weight.", "These states are calculated without spin–orbit coupling, which would split Ir 5d and Se 4p.", "The remaining notes are on the crystal's structure and ground state.", "Without a U, r²SCAN+rVV10 can turn an insulating sulfide or selenide with moments into a metal, as r²SCAN did GaV₄S₈ in our tests, though most such metals had no gap in HSE06 either.", "r²SCAN+rVV10 can give a metal moments that are too large, or that the real one lacks, and can choose the wrong order."], "structure": {"cell": {"a": 5.295, "b": 3.674, "c": 6.221, "beta": 89.67}, "sites": [["Mn", "1a", 0, 0, 0], ["Ir", "1f", 0, 0.5, 0.5], ["Se", "2m", 0.2556, 0, 0.6574], ["Se", "2n", 0.2515, 0.5, 0.1617]], "relaxed_in": "r²SCAN+rVV10", "starting_structure": "a calculated one from the Alexandria database"}, "values": {"filled_shells": {"Mn 3d": {"electrons_per_atom": 5.3, "centre_eV": -3.41, "lower_mark_eV": -4.9, "upper_mark_eV": -1.7}, "Ir 5d": {"electrons_per_atom": 7.6, "centre_eV": -2.89, "lower_mark_eV": -5.3, "upper_mark_eV": -0.7}, "Se 4p": {"electrons_per_atom": 4.4, "centre_eV": -3.41, "lower_mark_eV": -5.8, "upper_mark_eV": -0.9}}, "states_at_the_fermi_level_per_eV_per_atom": 0.39, "mean_states_per_eV_per_atom_in_ranges_from_the_fermi_level": {"−1.5 to 0 eV": 0.71, "−0.3 to 0 eV": 0.46, "0 to 0.3 eV": 0.35, "0 to 1.5 eV": 0.39}, "shares_at_the_fermi_level_percent": {"Se 4p": 61, "Ir 5d": 27, "Mn 3d": 7, "the rest": 4}, "states_at_the_fermi_level_per_eV_per_atom_of_its_element": {"Mn 3d": 0.18, "Ir 5d": 0.64, "Se 4p": 0.36}}, "ground_state": {"method": "r²SCAN+rVV10", "program": "our DFT code", "energy_above_hull_meV_per_atom": 55, "magnetic_order": "antiferromagnetic"}, "notes_on_the_results": {"notes": ["Within 1.5 eV of the Fermi level the density of states, per eV and atom and averaged over about 0.1 eV, is highest (1.03) at −1.40 eV. Within 1.5 eV of the Fermi level it is lowest (0.12) at +0.55 eV."]}, "run_times": {"this_property": ["Our DFT code, r²SCAN+rVV10 single point with density of states (12 atoms, 210 k-points, 1,404-point k-mesh for the density of states, spin-polarised): 74 s on 16 vCPUs (AMD EPYC)."]}}